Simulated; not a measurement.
{"formula": "CsNbO(SO4)2", "space_group": "Pnma", "property": "phonon spectrum", "method": {"name": "harmonic phonons by finite displacements in r²SCAN", "program": "Our DFT code for the forces and phonopy 4.13 for the dynamical matrices, with our own scripts for the force constants, their interpolation and the sums", "known_error": "In our tests of r²SCAN, 11 of 136 crystals with a measured structure had an imaginary mode, and in 7 crystals whose lowest mode was at 20i to 73i cm⁻¹, VASP's lay within 9 cm⁻¹ of it. Those tests had phonopy's usual interpolation, and not this one, which hasn't been tested against measurement. It's least sure for the softest sound waves, which it can make too stiff or too soft, above all in layers, chains or molecules."}, "notes": ["The force constants are from frozen waves at 8 distinct wavevectors, on a superlattice that is at least 10 Å across.", "The LO–TO splitting is from Born charges and ε∞ found by perturbation theory in our DFT code with r²SCAN.", "The optical frequencies at Γ are without the shift of the longitudinal modes.", "The zone's boundary is listed only where a wave doubles the cell.", "A negative frequency is an imaginary one.", "Wavevectors q are in the reciprocal axes of the conventional cell.", "The remaining notes are on the crystal's structure and ground state.", "In a wide-gap oxide of Ti, V, Nb, Ta, Mo or W, the gap in r²SCAN is typically 0 to 15% below the measured edge of absorption, by our tests."], "caution": "Some of these results are doubtful; see the notes after them.", "values": {"has_imaginary_modes": true, "most_imaginary_frequency_cm-1": -30, "most_imaginary_at": "Γ", "highest_frequency_cm-1": 1365, "optical_frequencies_at_gamma_cm-1": [-30, -27, -17, -10, 25, 27, 32, 33, 36, 36, 40, 47, 51, 51, 52, 54, 55, 58, 59, 59, 60, 64, 71, 75, 79, 84, 92, 92, 95, 101, 101, 103, 111, 115, 135, 136, 137, 141, 146, 148, 148, 151, 155, 158, 160, 178, 182, 185, 186, 186, 188, 198, 201, 218, 218, 221, 222, 234, 238, 238, 242, 242, 245, 247, 247, 271, 272, 272, 274, 278, 280, 289, 289, 328, 329, 332, 369, 420, 423, 424, 424, 439, 439, 444, 444, 444, 445, 446, 446, 450, 453, 456, 457, 566, 571, 572, 572, 594, 595, 596, 598, 617, 620, 625, 628, 628, 629, 630, 630, 631, 632, 632, 636, 650, 651, 653, 654, 827, 827, 828, 828, 917, 917, 919, 919, 970, 971, 975, 977, 981, 994, 996, 1023, 1036, 1036, 1045, 1046, 1108, 1108, 1144, 1162, 1185, 1199, 1209, 1211, 1279, 1292, 1293, 1304, 1338, 1339, 1341, 1341], "highest_longitudinal_frequency_at_gamma_cm-1": 1364, "frequencies_at_zone_boundary_cm-1": {"q = (1/2, 0, 0)": [-30, -30, -17, -17, 14, 14, 23, 23, 28, 28, 35, 35, 38, 38, 41, 41, 55, 55, 56, 56, 61, 61, 62, 62, 67, 67, 80, 80, 84, 84, 92, 92, 102, 102, 114, 114, 119, 119, 137, 137, 146, 146, 148, 148, 156, 156, 158, 158, 180, 180, 186, 186, 187, 187, 200, 200, 218, 218, 221, 221, 235, 235, 241, 241, 243, 243, 247, 247, 271, 271, 274, 274, 280, 280, 289, 289, 330, 330, 369, 369, 421, 421, 425, 425, 439, 439, 444, 444, 445, 445, 446, 446, 452, 452, 457, 457, 568, 568, 576, 576, 596, 596, 598, 598, 618, 618, 627, 627, 628, 628, 631, 631, 632, 632, 635, 635, 650, 650, 654, 654, 827, 827, 828, 828, 917, 917, 919, 919, 970, 970, 976, 976, 995, 995, 1024, 1024, 1036, 1036, 1046, 1046, 1108, 1108, 1165, 1165, 1192, 1192, 1214, 1214, 1293, 1293, 1304, 1304, 1339, 1339, 1341, 1341], "q = (0, 0, 1/2)": [-24, -24, -22, -22, 23, 23, 27, 27, 27, 27, 32, 32, 40, 40, 43, 43, 54, 54, 56, 56, 62, 62, 66, 66, 70, 70, 74, 74, 89, 89, 108, 108, 109, 109, 112, 112, 121, 121, 124, 124, 140, 140, 151, 151, 154, 154, 155, 155, 181, 181, 185, 185, 197, 197, 202, 202, 220, 220, 220, 220, 235, 235, 240, 240, 244, 244, 247, 247, 271, 271, 273, 273, 284, 284, 287, 287, 331, 331, 347, 347, 422, 422, 424, 424, 439, 439, 444, 444, 445, 445, 446, 446, 453, 453, 455, 455, 569, 569, 574, 574, 594, 594, 596, 596, 623, 623, 628, 628, 630, 630, 630, 630, 630, 630, 633, 633, 652, 652, 653, 653, 827, 827, 828, 828, 918, 918, 918, 918, 971, 971, 981, 981, 989, 989, 1005, 1005, 1040, 1040, 1042, 1042, 1135, 1135, 1146, 1146, 1199, 1199, 1204, 1204, 1286, 1286, 1289, 1289, 1341, 1341, 1364, 1364], "q = (1/2, 0, 1/2)": [-23, -23, -23, -23, 23, 23, 25, 25, 31, 31, 33, 33, 37, 37, 40, 40, 56, 56, 58, 58, 60, 60, 68, 68, 69, 69, 74, 74, 89, 89, 108, 108, 109, 109, 112, 112, 121, 121, 124, 124, 140, 140, 151, 151, 154, 154, 155, 155, 181, 181, 185, 185, 196, 196, 202, 202, 220, 220, 220, 220, 235, 235, 240, 240, 244, 244, 246, 246, 271, 271, 273, 273, 284, 284, 287, 287, 333, 333, 346, 346, 422, 422, 424, 424, 439, 439, 445, 445, 445, 445, 446, 446, 453, 453, 455, 455, 569, 569, 573, 573, 595, 595, 596, 596, 623, 623, 627, 627, 630, 630, 630, 630, 630, 630, 633, 633, 652, 652, 653, 653, 827, 827, 828, 828, 918, 918, 918, 918, 974, 974, 975, 975, 995, 995, 1003, 1003, 1040, 1040, 1042, 1042, 1136, 1136, 1144, 1144, 1201, 1201, 1202, 1202, 1287, 1287, 1288, 1288, 1341, 1341, 1363, 1363], "q = (0, 1/2, 1/2)": [14, 14, 21, 21, 36, 36, 46, 46, 55, 55, 56, 56, 63, 63, 65, 65, 73, 73, 79, 79, 84, 84, 91, 91, 101, 101, 104, 104, 108, 108, 110, 110, 116, 116, 116, 116, 131, 131, 131, 131, 146, 146, 152, 152, 169, 169, 171, 171, 186, 186, 187, 187, 220, 220, 221, 221, 226, 226, 227, 227, 248, 248, 249, 249, 254, 254, 254, 254, 259, 259, 261, 261, 289, 289, 291, 291, 323, 323, 324, 324, 411, 411, 412, 412, 434, 434, 435, 435, 449, 449, 449, 449, 469, 469, 470, 470, 566, 566, 566, 566, 591, 591, 591, 591, 617, 617, 618, 618, 627, 627, 628, 628, 644, 644, 645, 645, 656, 656, 658, 658, 887, 887, 888, 888, 969, 969, 972, 972, 980, 980, 984, 984, 994, 994, 995, 995, 1068, 1068, 1069, 1069, 1149, 1149, 1151, 1151, 1162, 1162, 1165, 1165, 1278, 1278, 1278, 1278, 1336, 1336, 1336, 1336], "q = (1/2, 1/2, 1/2)": [16, 16, 16, 16, 43, 43, 43, 43, 55, 55, 55, 55, 63, 63, 63, 63, 76, 76, 76, 76, 88, 88, 88, 88, 102, 102, 102, 102, 109, 109, 109, 109, 116, 116, 116, 116, 131, 131, 131, 131, 149, 149, 149, 149, 170, 170, 170, 170, 187, 187, 187, 187, 221, 221, 221, 221, 227, 227, 227, 227, 248, 248, 248, 248, 254, 254, 254, 254, 260, 260, 260, 260, 290, 290, 290, 290, 323, 323, 323, 323, 411, 411, 411, 411, 434, 434, 434, 434, 449, 449, 449, 449, 469, 469, 469, 469, 566, 566, 566, 566, 591, 591, 591, 591, 618, 618, 618, 618, 627, 627, 627, 627, 644, 644, 644, 644, 657, 657, 657, 657, 887, 887, 887, 887, 970, 970, 970, 970, 982, 982, 982, 982, 994, 994, 994, 994, 1068, 1068, 1068, 1068, 1150, 1150, 1150, 1150, 1164, 1164, 1164, 1164, 1278, 1278, 1278, 1278, 1336, 1336, 1336, 1336], "q = (0, 1/2, 0)": [29, 29, 30, 30, 46, 46, 46, 46, 59, 59, 60, 60, 65, 65, 70, 70, 75, 75, 79, 79, 83, 83, 86, 86, 99, 99, 101, 101, 104, 104, 106, 106, 118, 118, 120, 120, 129, 129, 130, 130, 140, 140, 148, 148, 172, 172, 176, 176, 185, 185, 185, 185, 216, 216, 217, 217, 230, 230, 230, 230, 247, 247, 248, 248, 254, 254, 255, 255, 260, 260, 262, 262, 289, 289, 291, 291, 323, 323, 325, 325, 411, 411, 412, 412, 432, 432, 435, 435, 448, 448, 452, 452, 468, 468, 469, 469, 566, 566, 566, 566, 591, 591, 591, 591, 617, 617, 618, 618, 629, 629, 629, 629, 644, 644, 644, 644, 657, 657, 658, 658, 887, 887, 888, 888, 970, 970, 970, 970, 983, 983, 983, 983, 992, 992, 992, 992, 1072, 1072, 1075, 1075, 1148, 1148, 1148, 1148, 1164, 1164, 1166, 1166, 1277, 1277, 1278, 1278, 1333, 1333, 1333, 1333], "q = (1/2, 1/2, 0)": [29, 29, 29, 29, 46, 46, 46, 46, 60, 60, 60, 60, 67, 67, 67, 67, 76, 76, 76, 76, 86, 86, 86, 86, 100, 100, 100, 100, 106, 106, 106, 106, 119, 119, 119, 119, 130, 130, 130, 130, 144, 144, 144, 144, 174, 174, 174, 174, 185, 185, 185, 185, 216, 216, 216, 216, 230, 230, 230, 230, 248, 248, 248, 248, 254, 254, 254, 254, 261, 261, 261, 261, 290, 290, 290, 290, 324, 324, 324, 324, 411, 411, 411, 411, 434, 434, 434, 434, 450, 450, 450, 450, 468, 468, 468, 468, 566, 566, 566, 566, 591, 591, 591, 591, 617, 617, 617, 617, 629, 629, 629, 629, 644, 644, 644, 644, 657, 657, 657, 657, 887, 887, 887, 887, 970, 970, 970, 970, 983, 983, 983, 983, 992, 992, 992, 992, 1073, 1073, 1073, 1073, 1148, 1148, 1148, 1148, 1165, 1165, 1165, 1165, 1277, 1277, 1277, 1277, 1333, 1333, 1333, 1333]}, "dispersion_cm-1": {"(ζ, 0, 0)": {"ζ = 0": [-30, -27, -17, -10, 0, 0, 0, 27, 29, 33, 33, 36, 36, 40, 47, 51, 51, "…", 1305, 1339, 1339, 1341, 1341], "ζ = 1/4*": [-30, -28, -17, -15, 8, 11, 17, 22, 31, 33, 34, 35, 36, 36, 43, 47, "…", 1304, 1339, 1339, 1341, 1341], "ζ = 1/2": [-30, -30, -17, -17, 14, 14, 23, 23, 28, 28, 35, 35, 38, 38, 41, 41, 55, 55, 57, 57, 61, 61, 62, 62, 67, 67, 80, 80, 84, 84, "…", 1214, 1214, 1293, 1293, 1304, 1304, 1339, 1339, 1341, 1341]}, "(0, ζ, 0)": {"ζ = 0": [-30, -27, -17, -10, 0, 0, 0, 25, 27, 33, 33, 36, 36, 40, 47, 51, 51, "…", 1304, 1338, 1339, 1341, 1341], "ζ = 1/4*": [23, 24, 24, 35, 36, 39, 41, 43, 45, 54, 55, 56, 59, 62, 62, "…", 1287, 1335, 1336, 1337, 1337], "ζ = 1/2": [29, 29, 30, 30, 46, 46, 46, 46, 59, 59, 60, 60, 65, 65, 70, 70, 75, 75, 79, 79, 83, 83, 86, 86, 99, 99, 101, 101, 104, 104, "…", 1166, 1166, 1277, 1277, 1278, 1278, 1333, 1333, 1333, 1333]}, "(0, 0, ζ)": {"ζ = 0": [-30, -27, -17, -10, 0, 0, 0, 25, 27, 33, 33, 36, 39, 40, 47, 51, 51, "…", 1304, 1338, 1341, 1341, 1364], "ζ = 1/4*": [-29, -26, -19, -15, 15, 18, 23, 24, 28, 31, 36, 38, 40, 40, 46, "…", 1293, 1339, 1341, 1354, 1365], "ζ = 1/2": [-24, -24, -22, -22, 23, 23, 27, 27, 27, 27, 32, 32, 40, 40, 43, 43, 54, 54, 56, 56, 62, 62, 66, 66, 70, 70, 74, 74, 89, 89, "…", 1204, 1204, 1286, 1286, 1289, 1289, 1341, 1341, 1364, 1364]}}, "density_of_states": {"bin_width_cm-1": 100, "percent_of_modes": [18, 16, 14, 3, 10, 5, 10, 0, 3, 7, 3, 5, 3, 3], "percent_imaginary": 0.4}, "mean_frequency_cm-1": null, "zero_point_energy_meV_per_atom": null, "vibrational_entropy_J_per_K_mol_atoms": null, "isochoric_heat_capacity_J_per_K_mol_atoms": null}, "structure": {"cell": {"a": 17.823, "b": 5.216, "c": 8.932}, "sites": [["Cs", "4c", 0.072, 0.25, 0.1535], ["Nb", "4c", 0.3151, 0.25, 0.0597], ["S", "4c", 0.0682, 0.25, 0.6267], ["S", "4c", 0.2979, 0.25, 0.4539], ["O", "4c", 0.0153, 0.25, 0.7485], ["O", "4c", 0.0394, 0.25, 0.477], ["O", "4c", 0.2649, 0.25, 0.3041], ["O", "4c", 0.3471, 0.25, 0.8809], ["O", "4c", 0.3785, 0.25, 0.4598], ["O", "8d", 0.1211, 0.0227, 0.6496], ["O", "8d", 0.2311, 0.5198, 0.0384]], "relaxed_in": "r²SCAN", "starting_structure": "a calculated one from the Materials Project"}, "ground_state": {"method": "r²SCAN", "program": "our DFT code", "energy_above_hull_meV_per_atom": 0, "magnetic_order": "none"}, "notes_on_the_results": {"notes": ["For the interpolation, each force constant, apart from the dipoles' part, which is summed by Ewald's method, is shared among its pair's periodic images, with weights that fall as the seventh power of their distance, and the shares are then adjusted to meet Born and Huang's conditions of rotational invariance and zero stress. That leaves the modes at the superlattice's own wavevectors as they were calculated.", "There are imaginary modes at 4 of the 8 wavevectors that were calculated. The lowest calculated mode is 30i cm⁻¹ at Γ. It has 93% of its kinetic energy on O. O moves furthest. So the crystal would distort at 0 K, unless zero-point motion prevents it. Heat can make such a structure stable, which harmonic phonons can't show.", "The sums over the modes don't count as values, since they need every mode to be real. With every imaginary mode, which is 0.4% of all, taken as a real one of the same size, the sums over the zone give a mean frequency of 470 cm⁻¹, a zero-point energy of 87.3 meV per atom, and at 298 K an entropy of 22.2 and a heat capacity of 16.7 J/(K·mol of atoms). The lowest gap in the spectrum runs from 374 to 411 cm⁻¹.", "The dispersion's lines are in the reciprocal axes of the conventional cell, and run from Γ up to the wave that doubles the primitive cell. A point with * is interpolated, which is least sure for the lowest branches, and can make a real mode imaginary, or an imaginary one real. At ζ = 0 the longitudinal modes have their shift for that direction. Only the lowest and the highest modes are listed, and … stands for the rest."]}, "run_times": {"this_property": ["Our DFT code, r²SCAN single point, 201 runs: from 13 s (52 atoms, 32 k-points) to 2.5 min (104 atoms, 16 k-points) on 16 vCPUs, summing to 3.8 h.", "Our DFT code, r²SCAN DFPT permittivity and Born charges with their ground state (52 atoms, 12 k-points, further k-points of its own for the field's response): 27 s on 16 vCPUs (AMD EPYC).", "phonopy, phonon spectrum and thermal properties from given force constants (52 atoms): 13 s on 4 vCPUs (AMD EPYC).", "phonopy, phonon spectrum and thermal properties from given force constants (52 atoms): 3.6 min on 1 vCPU (Intel Xeon).", "phonopy, phonon density of states from given force constants (52 atoms): 21 s on 1 vCPU (Intel Xeon).", "phonopy, phonon dispersion from given force constants (52 atoms): 5 s on 1 vCPU (Intel Xeon).", "Together these used 61 vCPU-hours."]}}